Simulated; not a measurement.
{"series": "Layers of CH3C*, on the faces of conductors", "what_changes": "the face", "about": "These values are gathered from the members' own records, and the series may have further members that aren't given here. A pair of members is compared in the methods that have both. The methods disagree on it if two put it in opposite orders, each by more than any stated margin, and it's otherwise too close to tell if one is within that margin. Signs are counted likewise. A percentage is null where the mean size is within the margin. Agreement between methods doesn't show that they're right.", "quantities": [{"quantity": "the rise in the mean energy of a copy from a lone one to 5 a nm², with the layer's energy taken as linear between the calculated counts, in eV", "methods_and_checks": ["Plane-wave PAW DFT. rev-vdW-DF2 made the structures and vibrations, from starts that learned potentials proposed, and r²SCAN+rVV10, optB88-vdW and RPBE are single points on those structures. optB88-vdW is close kin to rev-vdW-DF2, so their agreement shows little. RPBE has no dispersion, so it binds large fragments too weakly, to the slab and to each other. A star marks what is adsorbed. Energies are electronic, with no zero-point energy unless they say so. PET-MAD ran with D3 dispersion. Each layer is the lowest that was found with every copy whole and touching the slab, and with no atom of the slab over about 1.8 Å from its site. It has to repeat with the cell, so an order that doesn't fit is missed. Copies may not come within bonding distance, of about 1.25 single bonds, except by metal, Si or B atoms, or as bare P. Nothing here tests a layer against breaking up, or against a compound of the film. Against the 7 densest layers seen in vacuum on Ru and Rh, the mean absolute error was 0.10 of a layer (17% of the mean size) in rev-vdW-DF2, 0.14 (23%) in r²SCAN+rVV10, 0.10 (17%) in optB88-vdW and 0.08 (14%) in RPBE. Ours end where one more molecule binds by under 30 kT, partly at assumed temperatures, and Cl's and Br's were 56% and 31% too dense in rev-vdW-DF2, though slow sticking may limit the measured ones. Against 2 measured falls of binding with coverage on Ru, the mean absolute error was 0.18 eV (41% of the mean size) in rev-vdW-DF2, 0.15 (34%) in r²SCAN+rVV10, 0.18 (40%) in optB88-vdW and 0.07 (16%) in RPBE. So rev-vdW-DF2 met our pass mark (20% in the layers, and 0.2 eV and 50% in the falls). No measured case was of a large ligand, or on Mo or a compound."], "members": [{"member": "Al₃Sc(111)", "note": "It includes a rebuilding of the face, and so isn't only the copies' effect on each other.", "rev-vdW-DF2": -0.08, "r²SCAN+rVV10": -0.12, "optB88-vdW": -0.1, "RPBE": -0.03}, {"member": "Al₃Ta(110)", "note": "Its own record lists doubts.", "rev-vdW-DF2": 0.15, "r²SCAN+rVV10": 0.14, "optB88-vdW": 0.16, "RPBE": 0.23}, {"member": "Al₃Ti(110)", "note": "It includes a rebuilding of the face, and so isn't only the copies' effect on each other.", "rev-vdW-DF2": 0.16, "r²SCAN+rVV10": 0.14, "optB88-vdW": 0.17, "RPBE": 0.23}, {"member": "C49-TiSi₂(021)", "note": "Its own record lists doubts.", "rev-vdW-DF2": 0.2, "r²SCAN+rVV10": 0.23, "optB88-vdW": 0.18, "RPBE": 0.29}, {"member": "C54-TiSi₂(111)", "note": "It includes a rebuilding of the face, and so isn't only the copies' effect on each other.", "rev-vdW-DF2": 0.0, "r²SCAN+rVV10": -0.02, "optB88-vdW": -0.03, "RPBE": 0.02}, {"member": "C54-TiSi₂(131)", "rev-vdW-DF2": 0.13, "r²SCAN+rVV10": 0.12, "optB88-vdW": 0.12, "RPBE": 0.18}, {"member": "Co(0001)", "note": "Its own record lists doubts.", "rev-vdW-DF2": -0.01, "r²SCAN+rVV10": -0.06, "optB88-vdW": -0.02, "RPBE": 0.08}, {"member": "CoAl(110)", "note": "Its own record lists doubts.", "rev-vdW-DF2": 0.1, "r²SCAN+rVV10": 0.07, "optB88-vdW": 0.08, "RPBE": 0.14}, {"member": "CoSi(100)", "note": "Its own record lists doubts.", "rev-vdW-DF2": 0.09, "r²SCAN+rVV10": 0.1, "optB88-vdW": 0.09, "RPBE": 0.13}, {"member": "CoSi₂(110)", "note": "Its own record lists doubts.", "rev-vdW-DF2": 0.26, "r²SCAN+rVV10": 0.35, "optB88-vdW": 0.23, "RPBE": 0.33}, {"member": "CoSi₂(111)", "note": "It includes a rebuilding of the face, and so isn't only the copies' effect on each other.", "rev-vdW-DF2": -0.08, "r²SCAN+rVV10": 0.0, "optB88-vdW": -0.11, "RPBE": 0.03}, {"member": "CsCl-type RuSi(110)", "rev-vdW-DF2": 0.06, "r²SCAN+rVV10": 0.03, "optB88-vdW": 0.03, "RPBE": 0.1}, {"member": "Cu(111)", "rev-vdW-DF2": -0.03, "r²SCAN+rVV10": -0.04, "optB88-vdW": -0.03, "RPBE": 0.04}, {"member": "D0₂₃-ZrAl₃(110)", "note": "Its own record lists doubts.", "rev-vdW-DF2": 0.16, "r²SCAN+rVV10": 0.24, "optB88-vdW": 0.16, "RPBE": 0.26}, {"member": "HfN(100)", "note": "Its own record lists doubts.", "rev-vdW-DF2": -0.01, "r²SCAN+rVV10": -0.01, "optB88-vdW": -0.01, "RPBE": 0.1}, {"member": "HfSi(210)", "rev-vdW-DF2": 0.12, "r²SCAN+rVV10": 0.13, "optB88-vdW": 0.1, "RPBE": 0.14}, {"member": "Ir(100)", "note": "Its own record lists doubts.", "rev-vdW-DF2": 0.1, "r²SCAN+rVV10": 0.12, "optB88-vdW": 0.08, "RPBE": 0.14}, {"member": "Ir(111)", "rev-vdW-DF2": 0.17, "r²SCAN+rVV10": 0.18, "optB88-vdW": 0.15, "RPBE": 0.2}, {"member": "Ir(211)", "rev-vdW-DF2": 0.11, "r²SCAN+rVV10": 0.11, "optB88-vdW": 0.08, "RPBE": 0.12}, {"member": "IrAl(110)", "rev-vdW-DF2": 0.42, "r²SCAN+rVV10": 0.46, "optB88-vdW": 0.39, "RPBE": 0.56}, {"member": "IrSi(011)", "note": "It includes a rebuilding of the face, and so isn't only the copies' effect on each other.", "rev-vdW-DF2": -0.02, "r²SCAN+rVV10": -0.06, "optB88-vdW": 0.0, "RPBE": 0.15}, {"member": "Mo(110)", "rev-vdW-DF2": 0.08, "r²SCAN+rVV10": 0.1, "optB88-vdW": 0.07, "RPBE": 0.14}, {"member": "Mo(111)", "rev-vdW-DF2": -0.15, "r²SCAN+rVV10": -0.17, "optB88-vdW": -0.17, "RPBE": -0.11}, {"member": "Mo(321)", "rev-vdW-DF2": -0.04, "r²SCAN+rVV10": -0.04, "optB88-vdW": -0.08, "RPBE": -0.1}, {"member": "Mo₃Si(110)", "rev-vdW-DF2": 0.08, "r²SCAN+rVV10": 0.05, "optB88-vdW": 0.08, "RPBE": 0.18}, {"member": "Mo₅Si₃(110)", "rev-vdW-DF2": 0.15, "r²SCAN+rVV10": 0.14, "optB88-vdW": 0.13, "RPBE": 0.14}, {"member": "NbSi₂(10-12)", "note": "It includes a rebuilding of the face, and so isn't only the copies' effect on each other.", "rev-vdW-DF2": 0.39, "r²SCAN+rVV10": 0.4, "optB88-vdW": 0.4, "RPBE": 0.46}, {"member": "Ni(111)", "note": "Its own record lists doubts.", "rev-vdW-DF2": 0.01, "r²SCAN+rVV10": -0.04, "optB88-vdW": 0.01, "RPBE": 0.07}, {"member": "NiAl(100)", "note": "Its own record lists doubts.", "rev-vdW-DF2": 0.47, "r²SCAN+rVV10": 0.52, "optB88-vdW": 0.44, "RPBE": 0.57}, {"member": "NiAl(110)", "rev-vdW-DF2": 0.09, "r²SCAN+rVV10": 0.09, "optB88-vdW": 0.08, "RPBE": 0.17}, {"member": "NiSi(010)", "note": "It includes a rebuilding of the face, and so isn't only the copies' effect on each other.", "rev-vdW-DF2": 0.25, "r²SCAN+rVV10": 0.3, "optB88-vdW": 0.24, "RPBE": 0.3}, {"member": "NiSi(111)", "note": "Its own record lists doubts.", "rev-vdW-DF2": 0.17, "r²SCAN+rVV10": 0.15, "optB88-vdW": 0.15, "RPBE": 0.26}, {"member": "NiSi₂(111)", "note": "It includes a rebuilding of the face, and so isn't only the copies' effect on each other.", "rev-vdW-DF2": -0.2, "r²SCAN+rVV10": -0.31, "optB88-vdW": -0.19, "RPBE": -0.04}, {"member": "Ni₂Al₃(10-11)", "note": "Its own record lists doubts.", "rev-vdW-DF2": 0.42, "r²SCAN+rVV10": 0.46, "optB88-vdW": 0.41, "RPBE": 0.49}, {"member": "Pt(111)", "rev-vdW-DF2": 0.32, "r²SCAN+rVV10": 0.35, "optB88-vdW": 0.32, "RPBE": 0.37}, {"member": "PtSi(011)", "note": "It includes a rebuilding of the face, and so isn't only the copies' effect on each other.", "rev-vdW-DF2": -0.04, "r²SCAN+rVV10": 0.0, "optB88-vdW": -0.01, "RPBE": 0.01}, {"member": "Rh(100)", "note": "Its own record lists doubts.", "rev-vdW-DF2": 0.06, "r²SCAN+rVV10": 0.08, "optB88-vdW": 0.04, "RPBE": 0.12}, {"member": "Rh(111)", "rev-vdW-DF2": 0.07, "r²SCAN+rVV10": 0.08, "optB88-vdW": 0.06, "RPBE": 0.1}, {"member": "Rh(211)", "note": "Its own record lists doubts.", "rev-vdW-DF2": 0.08, "r²SCAN+rVV10": 0.07, "optB88-vdW": 0.09, "RPBE": 0.23}, {"member": "RhAl(110)", "rev-vdW-DF2": 0.22, "r²SCAN+rVV10": 0.26, "optB88-vdW": 0.15, "RPBE": 0.36}, {"member": "Ru(0001)", "rev-vdW-DF2": 0.1, "r²SCAN+rVV10": 0.14, "optB88-vdW": 0.09, "RPBE": 0.14}, {"member": "Ru(10-11)", "rev-vdW-DF2": 0.2, "r²SCAN+rVV10": 0.23, "optB88-vdW": 0.18, "RPBE": 0.25}, {"member": "Ru(10-15)", "rev-vdW-DF2": -0.01, "r²SCAN+rVV10": 0.03, "optB88-vdW": -0.06, "RPBE": -0.11}, {"member": "RuAl(100)", "rev-vdW-DF2": -0.05, "r²SCAN+rVV10": -0.15, "optB88-vdW": -0.04, "RPBE": 0.09}, {"member": "RuAl(110)", "rev-vdW-DF2": 0.2, "r²SCAN+rVV10": 0.24, "optB88-vdW": 0.18, "RPBE": 0.24}, {"member": "ScSi(010)", "rev-vdW-DF2": -0.04, "r²SCAN+rVV10": -0.07, "optB88-vdW": -0.05, "RPBE": 0.02}, {"member": "TaSi₂(10-12)", "note": "Its own record lists doubts.", "rev-vdW-DF2": 0.34, "r²SCAN+rVV10": 0.36, "optB88-vdW": 0.34, "RPBE": 0.37}, {"member": "TiN(100)", "note": "Its own record lists doubts.", "rev-vdW-DF2": 0.01, "r²SCAN+rVV10": 0.02, "optB88-vdW": 0.0, "RPBE": 0.09}, {"member": "TiSi(210)", "note": "Its own record lists doubts.", "rev-vdW-DF2": 0.12, "r²SCAN+rVV10": 0.14, "optB88-vdW": 0.1, "RPBE": 0.13}, {"member": "Ti₅Si₃(0001)", "note": "Its own record lists doubts.", "rev-vdW-DF2": 0.61, "r²SCAN+rVV10": 0.63, "optB88-vdW": 0.59, "RPBE": 0.7}, {"member": "W(110)", "note": "Its own record lists doubts.", "rev-vdW-DF2": 0.15, "r²SCAN+rVV10": 0.21, "optB88-vdW": 0.12, "RPBE": 0.22}, {"member": "ZrSi₂(021)", "note": "Its own record lists doubts.", "rev-vdW-DF2": 0.23, "r²SCAN+rVV10": 0.27, "optB88-vdW": 0.21, "RPBE": 0.32}, {"member": "hexagonal MoSi₂(10-11)", "note": "Its own record lists doubts.", "rev-vdW-DF2": 0.14, "r²SCAN+rVV10": 0.21, "optB88-vdW": 0.1, "RPBE": 0.16}, {"member": "tetragonal MoSi₂(110)", "note": "Its own record lists doubts.", "rev-vdW-DF2": 0.42, "r²SCAN+rVV10": 0.46, "optB88-vdW": 0.41, "RPBE": 0.51}, {"member": "tetragonal MoSi₂(112)", "note": "It includes a rebuilding of the face, and so isn't only the copies' effect on each other.", "rev-vdW-DF2": 0.18, "r²SCAN+rVV10": 0.2, "optB88-vdW": 0.16, "RPBE": 0.23}, {"member": "tetragonal WSi₂(112)", "note": "It includes a rebuilding of the face, and so isn't only the copies' effect on each other.", "rev-vdW-DF2": 0.25, "r²SCAN+rVV10": 0.28, "optB88-vdW": 0.23, "RPBE": 0.32}, {"member": "β-Mo₂N(001)", "note": "Its own record lists doubts.", "rev-vdW-DF2": 0.37, "r²SCAN+rVV10": 0.37, "optB88-vdW": 0.33, "RPBE": 0.41}, {"member": "γ-TiAl(110)", "note": "Its own record lists doubts.", "rev-vdW-DF2": 0.23, "r²SCAN+rVV10": 0.27, "optB88-vdW": 0.22, "RPBE": 0.27}, {"member": "δ-Ni₂Si(100)", "note": "It includes a rebuilding of the face, and so isn't only the copies' effect on each other.", "rev-vdW-DF2": 0.35, "r²SCAN+rVV10": 0.44, "optB88-vdW": 0.29, "RPBE": 0.37}, {"member": "ε-TaN(10-11)", "note": "Its own record lists doubts.", "rev-vdW-DF2": 0.58, "r²SCAN+rVV10": 0.64, "optB88-vdW": 0.6, "RPBE": 0.67}, {"member": "η₂-CuAl(001)", "note": "It includes a rebuilding of the face, and so isn't only the copies' effect on each other.", "rev-vdW-DF2": 0.07, "r²SCAN+rVV10": 0.09, "optB88-vdW": 0.04, "RPBE": 0.12}, {"member": "θ-CuAl₂(001)", "note": "It includes a rebuilding of the face, and so isn't only the copies' effect on each other.", "rev-vdW-DF2": -0.1, "r²SCAN+rVV10": -0.09, "optB88-vdW": -0.13, "RPBE": 0.01}, {"member": "θ-CuAl₂(101)", "note": "It includes a rebuilding of the face, and so isn't only the copies' effect on each other.", "rev-vdW-DF2": -0.09, "r²SCAN+rVV10": -0.1, "optB88-vdW": -0.12, "RPBE": -0.14}], "agreement": {"margin": 0.03, "all methods but RPBE": {"on_each_member's_sign": {"agree": 52, "disagree": 0, "too_close_to_tell": 11}, "on_each_pair's_order": {"agree": 1588, "disagree": 24, "too_close_to_tell": 341}}, "all methods": {"on_each_member's_sign": {"agree": 48, "disagree": 5, "too_close_to_tell": 10}, "on_each_pair's_order": {"agree": 1501, "disagree": 71, "too_close_to_tell": 381}}, "r²SCAN+rVV10 against rev-vdW-DF2": {"on_each_member's_sign": {"agree": 52, "disagree": 0, "too_close_to_tell": 11}, "on_each_pair's_order": {"agree": 1634, "disagree": 10, "too_close_to_tell": 309}, "mean_difference": 0.0116, "mean_absolute_difference_as_percent_of_the_mean_size": 19.2, "mean_absolute_difference_in_changes_between_members_as_percent_of_their_mean_size": 22.8}, "optB88-vdW against rev-vdW-DF2": {"on_each_member's_sign": {"agree": 53, "disagree": 0, "too_close_to_tell": 10}, "on_each_pair's_order": {"agree": 1651, "disagree": 0, "too_close_to_tell": 302}, "mean_difference": -0.0152, "mean_absolute_difference_as_percent_of_the_mean_size": 11.5, "mean_absolute_difference_in_changes_between_members_as_percent_of_their_mean_size": 10.6}, "RPBE against rev-vdW-DF2": {"on_each_member's_sign": {"agree": 49, "disagree": 1, "too_close_to_tell": 13}, "on_each_pair's_order": {"agree": 1570, "disagree": 22, "too_close_to_tell": 361}, "mean_difference": 0.0613, "mean_absolute_difference_as_percent_of_the_mean_size": 40.6, "mean_absolute_difference_in_changes_between_members_as_percent_of_their_mean_size": 27.2}}}]}